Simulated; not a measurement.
{"formula": "Li2AgTcF8", "space_group": "Cmmm", "property": "effective masses", "method": {"name": "r²SCAN without spin–orbit coupling or phonons, as the bare bands' conductivity masses, averaged over each edge's carriers at 300 K", "program": "The DFT code and BoltzTraP2 26.3.1"}, "notes": ["A carrier's mass is the harmonic mean over directions.", "The distance to the next band is the least at one k-point, among the states within 0.1 eV of the edge.", "The masses are averaged over magnetic domains.", "The moments are held in their order, which a real crystal may have lost at 300 K. Another order, even of nearly the same energy, can halve or double a heavy mass.", "Values are capped at 50 mₑ. A heavier mass is only rough, and the interpolation's noise can make it far too light.", "The remaining notes are on the crystal's structure and ground state.", "r²SCAN can choose the wrong magnetic order, or give one to a crystal that really has none."], "caution": "Some of these results are doubtful; see the notes after them.", "structure": {"cell": {"a": 6.537, "b": 6.552, "c": 6.775}, "sites": [["Li", "4k", 0, 0, 0.2315], ["Ag", "2b", 0.5, 0, 0], ["Tc", "2c", 0.5, 0, 0.5], ["F", "4i", 0, 0.1896, 0], ["F", "4j", 0, 0.2062, 0.5], ["F", "8o", 0.2999, 0, 0.2889]], "relaxed_in": "r²SCAN", "starting_structure": "a calculated one from the Alexandria database"}, "values": {"electron_mass_mₑ": 5.4, "electron_masses_by_direction_mₑ": {"along c": 2.1, "along b": 14, "along a": "over 50"}, "electron_density_of_states_mass_mₑ": 6.9, "effective_density_of_conduction_states_at_300_K_per_cm3": 4.5e+20, "distance_to_the_next_conduction_band_of_its_spin_eV": 1.71, "hole_mass_mₑ": 29, "hole_masses_by_direction_mₑ": {"along b": 20, "along a": 20, "along c": "over 50"}, "hole_density_of_states_mass_mₑ": 22, "effective_density_of_valence_states_at_300_K_per_cm3": 2.6e+21, "distance_to_the_next_valence_band_of_its_spin_eV": 0.0}, "ground_state": {"method": "r²SCAN", "program": "dft", "energy_above_hull_meV_per_atom": 36, "magnetic_order": "antiferromagnetic"}, "notes_on_the_results": {"notes": ["Electrons: 2.10 mₑ along c, 14.1 along b and 94 along a, with a harmonic mean of 5.38. Their density-of-states mass, with all bands and valleys, is 6.87 mₑ. At the edge's own wavevector, the next band of its spin lies 1.83 eV higher. Among the states within 0.1 eV of the edge, that vertical distance falls to about 1.71 eV.", "Holes: 19.8 mₑ along b, 20.1 along a and 240 along c, with a harmonic mean of 28.7. Their density-of-states mass, with all bands and valleys, is 22.1 mₑ. At the edge's own wavevector, the next band of its spin lies 0.08 eV lower. Among the states within 0.1 eV of the edge, that vertical distance falls to zero.", "The gap of these bands, 0.68 eV, is well under HSE06's, 2.19, so their edges may be other states than the real ones, or have other shapes.", "The magnetic cell is twice as large as the crystal's primitive cell. That folds the bands, so the next band can be the same one, brought from another wavevector.", "The remaining notes are on the crystal's structure and ground state.", "Without a U, the gap in r²SCAN of a compound with moments on an open d shell can be several times too narrow."], "on_the_method": {"known_error": "We have no test on magnets or on bands as narrow as its electrons' and holes', whose masses depend strongly on the functional, and whose real carriers often hop as small polarons."}}, "run_times": {"this_property": ["r²SCAN single point with band energies, 5 runs (24 atoms, 128 k-points, spin-polarised): from 26 s (bands at 63 k-points) to 1.8 min (bands at 320 k-points) on 16 vCPUs, summing to 4.2 min.", "BoltzTraP2, band interpolation and Boltzmann transport (24 atoms, 10 bands, 348 irreducible k-points): 6 s on 4 vCPUs (Intel Xeon).", "Together these used 68 vCPU-minutes."]}}